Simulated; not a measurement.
{"formula": "Rb2MnF5", "space_group": "P4/mmm", "property": "band gap", "method": {"name": "HSE06, without phonons or spin–orbit coupling", "program": "dft", "known_error": "In our tests on 44 magnetic insulators of 3d metals, HSE06 missed the measured gap, mostly an edge of absorption, by 0.7 eV on average, and was usually too wide."}, "notes": ["Whether the gap is direct is judged in the zone of the magnetic cell, which is twice as large as the crystal's primitive cell and folds its bands.", "Excitations within a partly filled d shell can absorb light far below this gap.", "The remaining notes are on the crystal's structure and ground state.", "r²SCAN+U can choose the wrong magnetic order, or give one to a crystal that really has none."], "structure": {"cell": {"a": 6.032, "c": 4.155}, "sites": [["Rb", "2e", 0, 0.5, 0.5], ["Mn", "1a", 0, 0, 0], ["F", "1b", 0, 0, 0.5], ["F", "4j", 0.2187, 0.2187, 0]], "relaxed_in": "r²SCAN+U (U = 1.7 eV on Mn)", "starting_structure": "a calculated one from the Materials Project"}, "values": {"band_gap_eV": 4.1, "gap_type": "indirect, but nearly direct", "least_direct_gap_eV": 4.11, "sizes_of_the_largest_moments_within_atomic_spheres_μB": {"Mn": 3.29}}, "measured": ["Measured: ordered moment 3.3 μB (for Mn, neutron powder diffraction).", "Measured: ordered moment 3.3 μB (for Mn, give or take 0.1, by neutron diffraction, on a powder)."], "ground_state": {"method": "r²SCAN+U", "program": "dft", "energy_above_hull_meV_per_atom": 0, "band_gap_eV": 2.27, "magnetic_order": "antiferromagnetic"}, "run_times": {"this_property": ["HSE06 single point with band energies (16 atoms, 3×3×3 k-mesh, bands at 5 k-points, spin-polarised): 38 s on 16 vCPUs (Intel Xeon)."]}}